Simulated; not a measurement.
{"step": "Ru(acac)3* → Ru(acac)2* + acac*", "abbreviations": {"acac": "acetylacetonate, C5H7O2"}, "face": "CsCl-type RuSi(110)", "about": "Part of a network of reactions for the thermal atomic layer deposition of RuSi on itself. The slab was cut from the crystal at rev-vdW-DF2's lattice (a = 2.931 Å), and is 6.3 Å thick, with its lowest 50% of atoms held and Ru and Si outermost. In rev-vdW-DF2 it had the lowest surface energy of 8 endings of 5 low-index faces that aren't polar, each in its smallest cell, at chemical potentials midway between those of the film's equilibria with its two neighbouring solids. In rev-vdW-DF2's tests of this slab with Cl, CO and an adatom, a finer k-mesh than the energies' moved an energy of adsorption by up to 0.03 eV (1.5%), a wider cell (where the site was the same) by 0.02 eV (1.1%), and more held layers by 0.04 eV (2.2%), where the percentages are of those energies' mean size. The film is taken to be this form of the crystal, though it may grow in another, or be amorphous.", "method": "Plane-wave PAW DFT in our DFT code. rev-vdW-DF2 made the structures and vibrations, from starts that learned potentials proposed, and r²SCAN+rVV10, optB88-vdW and RPBE are single points on those structures. optB88-vdW is close kin to rev-vdW-DF2, so their agreement shows little, and RPBE has no dispersion, so it binds large fragments too weakly. A star marks what is adsorbed. Each fragment is alone in its cell on a clean face, where a film that grows is crowded and rough. Energies are electronic, with no zero-point energy unless they say so. The slab is Ru56Si56, with its lowest 56 atoms held, in a cell of 1.70 nm² by 27.5 Å, with a dipole correction. Its k-mesh is 2×2 shifted for structures and 3×3 for energies, which are extrapolated from a Gaussian smearing of 0.2 eV. Each energy had a search for lower electronic states. rev-vdW-DF2's also tested for a magnet, and the other methods have spin only where it found one. Wavenumbers are with the slab held still, so by the reduced mass the stretch of a bond to one of its atoms is too low, by up to about half where that atom is much the lighter. Reactants and products are each at their lowest found, and apart, from runs that aren't among those timed here. For a metal complex that any cycle doses, a whole silane, H2, O2, O3 and N2O, that is only among the forms in which it lands from the gas. Free molecules and solids were relaxed in rev-vdW-DF2 too, in cells and meshes of their own, and each method has one cutoff for them and the slab. Atoms count as bonded within 1.22 times the sum of their covalent radii plus 0.1 Å, and hollows of different stacking aren't told apart.", "search": "The learned potential PET-MAD began 64 scans, and refined the lowest, which it also tried at 24 other places. Another learned potential climbed from 32 copies of the lowest tops. DFT tried 4 of the lowest paths, and a lower one may exist. Moves between sites and conformers are taken to be faster than the step. One calculator jumped between all these structures, which is the likely cause of any warning on its trajectory's energy.", "known_errors": ["Against 15 barriers of small molecules on Ru, Rh, Ir and NiAl, derived from measurements (three are those of functionals that match molecular beams, one of them RPBE), the mean absolute error was 0.41 eV (46% of the mean size) in rev-vdW-DF2, 0.50 (55%) in r²SCAN+rVV10, 0.35 (39%) in optB88-vdW and 0.16 (18%) in RPBE. On average rev-vdW-DF2 put the 7 from the gas 0.56 eV (77%) too low, the 5 splittings on the surface 0.29 eV (31%) too low and the 3 recombinations 0.28 eV (22%) too high. In rev-vdW-DF2, 29 differences between them of over 0.2 eV (0.87 on average) were 58% off, and 86% had the right sign. So rev-vdW-DF2 missed our pass mark (0.2 eV and 25%, with differences under 50% off and 85% right in sign). RPBE met it. Trends between faces are barely tested. No measured case had a halogen, a precursor or a large ligand, or was on Mo or a silicide.", "In all 26 whole reactions that were checked against tabulated enthalpies (of metal halides, carbonyls and RuO₄), all four methods put the way from the gaseous precursor to the film too far uphill, by a mean 1.6 to 1.9 eV a molecule (47% to 57% of the mean size). Their spread doesn't show this error, and how it's shared among the steps is unknown.", "A random 162 steps were searched again on PET-MAD alone, about three times as hard and from another seed. In rev-vdW-DF2 its top was over 0.1 eV lower (about 14% of a typical barrier) in 24, and that much higher in 11. Only 10 of the lower ones were converged saddles that lead to the products, and those were at most 0.5 eV lower.", "As a test of the program alone, VASP made r²SCAN+rVV10 single points on the same structures for 1099 steps of smaller fragments without spin. Its barriers differed from our DFT code's by a mean 0.004 eV (0.6% of their mean size), and by at most 0.03."], "outcome": "The top is a saddle that was converged on DFT's forces, with a negative curvature along its mode. DFT relaxations from its two sides gave the structures before and after it. Those could stop at 0.05 eV/Å, so either may be a shelf and no true minimum. It's the highest point of a path of several stages, not all of which DFT followed. The reactants are still whole on both sides of this saddle, so it only changes how they're bound. ", "top_above_the_reactants_eV": {"rev-vdW-DF2": 0.45, "r²SCAN+rVV10": 0.36, "optB88-vdW": 0.41, "RPBE": 0.47, "range": "0.11 eV, 26% of their mean size (0.09 eV without RPBE)"}, "top_above_the_free_molecule_eV": {"rev-vdW-DF2": -0.79, "r²SCAN+rVV10": -1.04, "optB88-vdW": -0.9, "RPBE": 2.54, "range": "3.58 eV, 272% of their mean size (0.25 eV without RPBE)", "signs": "differ, but only by RPBE's"}, "reaction_energy_eV": {"rev-vdW-DF2": -1.48, "r²SCAN+rVV10": -1.52, "optB88-vdW": -1.39, "RPBE": -1.03, "range": "0.49 eV, 36% of their mean size (0.13 eV without RPBE)", "signs": "agree"}, "rates": {"about": "By transition-state theory, at kT/h over the highest in free energy of the top and the two sides, with no tunnelling, diffusion or count of equivalent paths. Where two fragments meet, a constant is per site, and is to be multiplied by both coverages. The adsorbate's atoms vibrate harmonically on a rigid slab, with imaginary modes and those under 50 cm⁻¹ raised to that, which understates the entropy of what is loosely bound.", "°C": [200, 300, 400], "forward": {"rev-vdW-DF2_zero_point_change_to_the_top_eV": -0.02, "rev-vdW-DF2_prefactor_over_the_top_at_300_°C_per_s": "3.6e+13", "log10_rate_constant_per_s": {"rev-vdW-DF2": [8.8, 9.7, 10.3], "r²SCAN+rVV10": [9.8, 10.5, 11.0], "optB88-vdW": [9.3, 10.1, 10.6], "RPBE": [8.7, 9.6, 10.2], "range": [1.1, 0.9, 0.8], "range_without_RPBE": [1.0, 0.8, 0.7]}}, "backward": {"rev-vdW-DF2_zero_point_change_to_the_top_eV": 0.03, "rev-vdW-DF2_prefactor_over_the_top_at_300_°C_per_s": "5.1e+12", "log10_rate_constant_per_s": {"rev-vdW-DF2": [-8.2, -4.6, -2.0], "r²SCAN+rVV10": [-7.7, -4.1, -1.7], "optB88-vdW": [-6.9, -3.5, -1.1], "RPBE": [-3.6, -0.8, 1.2], "range": [4.6, 3.8, 3.2], "range_without_RPBE": [1.3, 1.1, 0.9]}}, "from_the_gas": {"about": "Of an ideal gas that is trapped at every collision, and then either leaves or takes this step, on 15 sites a nm².", "collisions_per_site_and_s_at_10_Pa": [4000.0, 3700.0, 3400.0], "log10_chance_per_collision": {"rev-vdW-DF2": [-1.2, -2.6, -3.6], "r²SCAN+rVV10": [0.0, -0.6, -1.7], "optB88-vdW": [-0.3, -1.6, -2.7], "RPBE": [-36.8, -32.0, -28.6], "range": [36.8, 31.4, 26.9], "range_without_RPBE": [1.2, 2.0, 1.9]}}}, "in_rev-vdW-DF2": {"apart": {"Ru(acac)3*": "C to 1 Ru (×3); O to 1 Si; O to 1 Ru", "Ru(acac)2*": "Ru to 2 Ru and 2 Si; C to 1 Ru (×2)", "acac*": "O to 1 Ru; C to 1 Ru (×2); O to 1 Si"}, "along_the_path": {"before": {"eV_against_the_top_on_the_structures_mesh": -0.36, "parting_Ru1–O29_Å": 2.03, "bonded": "O to 1 Ru (×2); C to 1 Ru (×2)"}, "top": {"eV_against_the_top_on_the_structures_mesh": 0.0, "parting_Ru1–O29_Å": 2.06, "bonded": "O to 1 Ru (×2); C to 1 Ru (×2)"}, "after": {"eV_against_the_top_on_the_structures_mesh": -0.59, "parting_Ru1–O29_Å": 2.11, "bonded": "Ru to 1 Ru and 1 Si; C to 1 Ru (×2); O to 1 Ru"}}, "at_the_top": {"bonds_to_the_slab_Å": {"O7–Ru(s)": [2.31], "C8–Ru(s)": [2.36], "O21–Ru(s)": [2.17], "C22–Ru(s)": [2.36]}, "own_bonds_Å": {"C2–C6": 1.5, "Ru1–O7": 2.1, "C6–O7": 1.3, "C6–C8": 1.45, "C8–C10": 1.45, "C10–C11": 1.5, "Ru1–O15": 2.02, "C10–O15": 1.27, "C16–C20": 1.5, "C20–O21": 1.27, "C20–C22": 1.45, "C22–C24": 1.45, "C24–C25": 1.51, "Ru1–O29": 2.06, "C24–O29": 1.27, "C30–C34": 1.51, "Ru1–O35": 1.98, "C34–O35": 1.29, "C34–C36": 1.39, "C36–C38": 1.41, "C38–C39": 1.51, "Ru1–O43": 2.01, "C38–O43": 1.28}, "bader_charge_e": -0.42, "bader_charges_e": {"Ru1": 1.32, "C2": 0.0, "C6": 0.7, "O7": -1.09, "C8": -0.14, "C10": 0.78, "C11": 0.0, "O15": -1.09, "C16": -0.0, "C20": 0.78, "O21": -1.12, "C22": -0.15, "C24": 0.8, "C25": 0.0, "O29": -1.11, "C30": 0.03, "C34": 0.69, "O35": -1.03, "C36": -0.05, "C38": 0.75, "C39": 0.02, "O43": -1.06}, "work_function_eV": {"clean": 5.13, "with_it": 3.66}, "d_band_centre_of_the_bonded_atoms_when_clean_eV": -1.32, "largest_move_of_a_slab_atom_Å": 0.19, "wavenumbers_cm-1": "98i 10 43 44 54 56 68 74 78 96 115 119 124 136 145 164 169 172 177 182 189 203 216 217 221 225 239 246 247 263 281 298 306 319 331 358 391 414 419 427 441 458 496 503 532 542 582 582 590 622 641 643 663 680 768 820 829 890 892 897 903 929 937 962 966 989 990 997 999 1002 1004 1007 1010 1014 1016 1159 1164 1181 1203 1206 1262 1320 1329 1336 1339 1342 1346 1349 1361 1392 1393 1395 1407 1409 1411 1415 1416 1417 1422 1423 1427 1430 1438 1447 1490 1500 1502 1525 2917 2923 2923 2936 2945 2946 2985 2986 2988 2994 3002 3007 3023 3029 3031 3032 3037 3042 3048 3050 3107", "structure_Å": "Ru1 0.00 0.00 2.96; C2 1.96 -3.61 2.91; H3 1.90 -3.50 4.01; H4 1.78 -4.66 2.66; H5 2.96 -3.31 2.59; C6 0.90 -2.69 2.37; O7 1.27 -1.46 2.13; C8 -0.47 -3.16 2.35; H9 -0.54 -4.22 2.59; C10 -1.62 -2.41 2.82; C11 -2.85 -3.17 3.23; H12 -2.89 -4.17 2.77; H13 -3.75 -2.60 2.96; H14 -2.83 -3.27 4.33; O15 -1.66 -1.16 3.01; C16 -0.63 4.42 3.11; H17 -1.68 4.51 2.79; H18 -0.11 5.38 2.97; H19 -0.62 4.17 4.19; C20 0.06 3.29 2.40; O21 -0.66 2.31 2.02; C22 1.51 3.31 2.34; H23 1.96 4.26 2.64; C24 2.24 2.18 2.88; C25 3.67 2.39 3.31; H26 3.71 2.37 4.41; H27 4.30 1.57 2.94; H28 4.08 3.35 2.95; O29 1.78 1.03 3.13; C30 0.49 -2.21 6.56; H31 0.10 -2.10 7.58; H32 0.19 -3.19 6.17; H33 1.59 -2.20 6.60; C34 -0.01 -1.12 5.65; O35 0.55 -1.14 4.48; C36 -0.98 -0.22 6.08; H37 -1.36 -0.35 7.09; C38 -1.46 0.88 5.34; C39 -2.45 1.83 5.96; H40 -3.26 2.03 5.24; H41 -1.96 2.79 6.18; H42 -2.88 1.42 6.89; O43 -1.10 1.19 4.15; Ru(s) 1.83 -1.62 -0.11; Ru(s) -0.62 -3.22 0.00; Ru(s) -0.58 1.73 -0.07; Ru(s) 1.71 3.52 0.00"}}, "notes": ["Ru(acac)3* is taken as it lands from the gas, with no full bond from its Ru to the slab. A form with one may be much lower, and may be the one in which it lands on another face.", "Whatever has over nine atoms other than H is in a wider cell than the rest. Each energy is taken against its own cell's clean slab.", "In RPBE the reactant lies above the free molecule at this structure, so that method's rates here mean little."], "run_times": ["a search for a fragment's poses with the learned potential PET-MAD (155 atoms): 2,642 s on 16 vCPUs (AMD EPYC).", "a search for a step's saddles with the learned potential PET-MAD (155 atoms): 12,007 s on 16 vCPUs (Intel Xeon).", "rev-vdW-DF2 search for a saddle and its ends in our DFT code, with the learned potential PET-MAD choosing the steps (155 atoms): 24,567 s on 16 vCPUs (Intel Xeon).", "rev-vdW-DF2 relaxation of a slab in our DFT code (112 atoms): 51 s on 16 vCPUs (AMD EPYC).", "rev-vdW-DF2 single point on a slab in our DFT code, with a search for lower electronic states, 3 runs (112 to 155 atoms): 35 to 599 s each on 16 vCPUs (AMD EPYC).", "r²SCAN+rVV10 single point on a slab in our DFT code, with a search for lower electronic states, 2 runs (112 to 155 atoms): 280 to 366 s each on 16 vCPUs (AMD EPYC).", "optB88-vdW single point on a slab in our DFT code, with a search for lower electronic states, 2 runs (112 to 155 atoms): 91 to 97 s each on 16 vCPUs (AMD EPYC).", "RPBE single point on a slab in our DFT code, with a search for lower electronic states, 2 runs (112 to 155 atoms): 56 to 75 s each on 16 vCPUs (AMD EPYC).", "searches for saddles and their ends with a learned potential, and not DFT (155 atoms): 27 s on one shared H100.", "rev-vdW-DF2 force constants of an adsorbate by finite differences in our DFT code, 8 runs (155 atoms): 922 to 1,519 s each on 16 vCPUs (AMD EPYC, Intel Xeon)."]}